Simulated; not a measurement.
{"formula": "FeOCl", "space_group": "Pmmn", "property": "relaxed structure and ground state", "method": {"name": "optB86b-vdW", "program": "VASP 6.6.1", "in_general": "The crystal is relaxed with density functional theory in VASP, a plane-wave PAW code, using optB86b-vdW, a nonlocal van der Waals functional, with spin. DFT starts from a learned potential's guess (PET-MAD or PET-OMat) where that lies near the starting structure, and from the starting structure too where the guess goes far. A few collinear magnetic orders are tried wherever a moment survives, and the relaxation keeps the starting symmetry unless such an order lowers it. All this is at 0 K, for perfectly ordered crystals, without zero-point energy, spin–orbit coupling or a Hubbard U. VASP gives the energies, forces and stresses, and our own optimiser moves the atoms and the cell, with the stress corrected for the finite cutoff.", "caveats": ["This functional's exchange is a GGA's, which makes a magnetic insulator's gap far too narrow, or closes it. In our test rev-vdW-DF2 gave NiCl₂ 1.0 eV, where HSE06 gave 4.2."]}, "notes": ["This functional's exchange is a GGA's, which makes a magnetic insulator's gap far too narrow, or closes it. In our test rev-vdW-DF2 gave NiCl₂ 1.0 eV, where HSE06 gave 4.2."], "values": {"volume_Å3_per_atom": 16.01, "density_g_per_cm3": 3.71, "band_gap_eV": 0.22, "least_direct_gap_eV": 0.39, "magnetic_order": "antiferromagnetic", "net_spin_moment_μB_per_formula_unit": 0.0, "largest_atomic_spin_moment_μB": 3.36}, "structure": {"origin_choice": 2, "cell": {"a": 3.351, "b": 3.661, "c": 7.83}, "sites": [["Fe", "2a", 0.25, 0.25, 0.1209], ["O", "2b", 0.25, 0.75, 0.0521], ["Cl", "2b", 0.25, 0.75, 0.6684]], "relaxed_in": "optB86b-vdW", "starting_structure": "a measured one from the Crystallography Open Database", "before_relaxation": {"space_group": "Pmmn", "origin_choice": 2, "cell": {"a": 3.302, "b": 3.78, "c": 7.917}, "sites": [["Fe", "2a", 0.25, 0.25, 0.1157], ["O", "2b", 0.25, 0.75, 0.0483], ["Cl", "2b", 0.25, 0.75, 0.67]]}}, "measured": ["Measured at an unlisted temperature: a = 3.302 Å, b = 3.780 Å and c = 7.917 Å (Lind, Acta Crystallographica B 26, 1058, 1970; COD 2106381). The relaxed volume is 2.8% smaller. In the measured cell, the relaxed fractional coordinates put every atom within 0.05 Å of its measured place."], "notes_on_the_results": {"notes": ["Relaxed FeOCl: space group Pmmn, 6 atoms in the primitive cell, 16.01 Å³ per atom, 3.71 g/cm³", "Neighbours: Fe has 4 O (2 at 1.91 and 2 at 2.15 Å, the nearest two 147° apart) and 2 Cl at 2.35 Å [FeO₄Cl₂ octahedron, uneven bonds, angles 80 to 102°]. O has 4 Fe (2 at 1.91 and 2 at 2.15 Å, the nearest two 147° apart). Cl has 2 Fe at 2.35 Å (91° apart). The shortest Fe–Fe distance is 3.12 Å.", "The strongest bonds, judged by their lengths, form layers, and the shortest contact between those is Cl–Cl at 3.62 Å.", "Elemental Fe couldn't be calculated in optB86b-vdW, so there is no formation energy.", "Magnetism: antiferromagnetic, with no net moment. Spins are opposed in half of the Fe–Fe pairs at 3.12 Å and in all at 3.35 Å. The spins form alternating (110) layers, 2.5 Å apart. The pairs that O bridges at over 140° are Fe–O–Fe at 3.66 Å (147°), all opposed. The moments within atomic spheres, whose radii are about 0.4 of each atom's shortest bond and so grow with it, are Fe ±3.36 μB.", "This is the lowest state found from nine collinear starts. On the structure relaxed from parallel spins, rougher runs with fewer k-points give the states these energies in meV per Fe, by the share of Fe–Fe pairs that are opposed: this order (half at 3.07 Å, all at 3.26 Å, all at 3.74 Å, none at 6.53 Å and half at 6.54 Å), −269; half at 3.07 Å, half at 3.26 Å, all at 3.74 Å, all at 6.53 Å and half at 6.54 Å, −261; half at 3.07 Å, none at 3.26 Å, all at 3.74 Å, none at 6.53 Å and half at 6.54 Å, −241; half at 3.07 Å, all at 3.26 Å, none at 3.74 Å, none at 6.53 Å and half at 6.54 Å, −100; parallel, 0. With each relaxed and with the full k-points, this state lies 314 meV per Fe below parallel spins. The list leaves out further states, from −71 up.", "This order strains the crystal by up to 0.9%, which is averaged out in the structure above.", "Band gap (optB86b-vdW): 0.22 eV, indirect. The least direct gap is 0.39 eV. That is in the zone of the magnetic cell, which is twice as large as the crystal's primitive cell and folds its bands."]}, "run_times": {"this_calculation": ["VASP, optB86b-vdW single point, 11 runs (light settings): from 32 s (6 atoms, 144 k-points) to 3.0 min (12 atoms, 64 k-points, spin-polarised) on 16 vCPUs, summing to 18 min.", "VASP, optB86b-vdW single point (24 atoms, 36 k-points, spin-polarised, light settings): 5.4 min on 32 vCPUs (AMD EPYC).", "The learned potential PET-OMat, finite-difference Hessian to precondition DFT's relaxation, 9 runs: from 6 s (6 atoms) to 10 s (24 atoms) on 4 vCPUs (AMD EPYC), summing to 77 s.", "VASP, optB86b-vdW relaxation, 7 runs: from 4.1 min (6 atoms, 210 k-points, spin-polarised, 4 steps) to 28 min (12 atoms, 128 k-points, spin-polarised, 5 steps) on 16 vCPUs, summing to 71 min.", "VASP, optB86b-vdW relaxation, 2 runs (24 atoms, spin-polarised): 31 min (3×3×3 k-mesh, 6 steps) and 44 min (64 k-points, 5 steps) on 32 vCPUs (AMD EPYC).", "VASP, optB86b-vdW single point with band energies (12 atoms, 128 k-points, bands at 254 k-points, spin-polarised): 19 min on 16 vCPUs (Intel Xeon).", "Together these used 72 vCPU-hours."]}}